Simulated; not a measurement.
{"subject": "GaAs with Ge on 1.56% of the Ga sites (3.4×10²⁰ cm⁻³)", "series": ["Dopants on 1.56% of the Ga sites of GaAs (3.4×10²⁰ cm⁻³)", "Ge on Ga in GaAs"], "host": {"name": "GaAs", "space_group": "F-43m", "conventional_vectors_ang": {"a": [5.668, 0.0, 0.0], "b": [0.0, 5.668, 0.0], "c": [0.0, 0.0, 5.668]}, "about": "Its lattice was relaxed beforehand in our DFT code, with r²SCAN.", "conduction_edge_at": "Γ", "valence_edge_at": "Γ"}, "cell": {"about": "One neutral dopant in a periodic cell with the undoped lattice, so the dopants form an ordered array, all of them substitutional, with no pairs, clusters or compensating defects. It doesn't show whether so much can be dissolved, or how much of it would be active in a real sample. In particular, one neutral dopant can't form a negative DX centre by taking another's electron.", "formula": "Ga63As64Ge", "nearest_dopants_apart_ang": 16.0, "vectors_ang": [[0.0, 11.336, 11.336], [11.336, 0.0, 11.336], [11.336, 11.336, 0.0]]}, "structure": {"method": "r²SCAN in VASP 6.6.1 (our patched build), on a k-mesh of 3×3×3, through Γ, with our own optimiser. PBEsol first relaxed 6 starts with no symmetry in a cell of 64 atoms: the dopant on its site, with its neighbours moved out or in, with a bond broken in either of two ways, and shaken. r²SCAN then relaxed the lowest few there, each with the symmetry that it nearly had, and the best once more with no symmetry and a bond stretched. The lowest, and up to three others that might be lower at this concentration, were then relaxed in this cell. A form with less symmetry is taken only if it's lower by about 0.03 eV. In r²SCAN, a dopant whose valence differs from the replaced atom's began with a moment, and unless one is given lost it, or was lower without it. A hybrid's own relaxation, which wasn't run, might trap a carrier that this leaves free.", "site": "Ga site, beside 4 As", "point_group": "-43m", "keeps_the_site's_symmetry": true, "dopant's_move_ang": 0.0, "bonds_ang": ["As 2.485", "As 2.485", "As 2.485", "As 2.485"], "the_replaced_atom's_bonds_ang": ["As 2.454", "As 2.454", "As 2.454", "As 2.454"], "atoms_near_the_dopant_ang": ["Ge 0.000 0.000 0.000", "As 1.435 -1.435 -1.435", "As -1.435 -1.435 1.435", "As 1.435 1.435 1.435", "As -1.435 1.435 -1.435", "Ga 2.845 2.845 -0.019", "Ga -2.845 -2.845 -0.019", "Ga 2.845 -0.019 2.845", "Ga 0.019 -2.845 2.845", "Ga -2.845 -0.019 -2.845", "Ga 0.019 2.845 -2.845", "Ga -0.019 2.845 2.845", "Ga -2.845 0.019 2.845", "Ga -2.845 2.845 0.019", "Ga -0.019 -2.845 -2.845", "Ga 2.845 0.019 -2.845", "Ga 2.845 -2.845 0.019"]}, "lattice_strain": {"no_result": "It's left out, as this cell's k-mesh is too coarse. "}, "bands": {"method": "Each method is a self-consistent run in VASP 6.6.1 (our patched build) on the structure above, with a Gaussian smearing of 0.08 eV and no spin–orbit coupling. Our own script unfolds its orbitals by projecting them on the host's Bloch states. A doped cell's band edge is where most of the weight of the host's edge state has gone, so the dopant's own states may lie in the gap beyond it. Where the dopant splits degenerate states, an edge or valley is the mean of those that fold onto one k-point of the cell. Changes are from the same cell with no dopant, and an edge's own shift is against the mean potential at the cores of the host's atoms beyond the dopant's neighbours. A share on an atom is that of the weight within all the atoms' spheres. Carriers count as free where over half of their orbital (or 35%, if that gives a whole number of them) lies on the host's few states nearest the edge, or nearly all on its nearest dozen, and the edge itself holds some. Two filled orbitals that share one such state evenly count as one. The plane waves reach 430 eV, with the PAW files As_GW, Ga_d_GW and Ge_d_GW. The undoped host's Fermi surface for that many carriers comes from fine k-meshes of its primitive cell, in the same method, at 0 K, and gives the rigid bands' values. The unfolded band's shift and slope at 4 pairs of k-points then give the values with the dopant, and those with the same carriers in a uniform background in its place. Those points lie away from the array's Bragg planes, on HSE06's surface for the nearest of 0.5, 1, 2 or 3 carriers in the cell. An ordered array also slows an orbital just by mixing in the host's states that it folds nearby, as a random alloy wouldn't. So the slope is divided by that which the same mixture of up to 14 of the nearest would have in the rigid bands. The Fermi level and the edges keep the array's repulsion between those states, except among nearly level ones, whose mean is taken. The optical mass is ne²/ε₀ωp², with ωp unscreened, so a measured plasma edge lies lower by about √ε∞. It has no enhancement by phonons. None of these functionals has the carriers' dynamical screening, which narrows a real doped crystal's gap, and only the hybrid has part of their exchange. The absorption edge is the lowest vertical transition that the carriers don't block, whether or not it's allowed, with no excitons or band tails. The band that holds no carriers is taken to shift as its edge does.", "known_error": "The masses missed our check against measured plasma energies: for 10 pairs of host and dopant, HSE06's median error was 32%, and the meta-GGAs' 19 to 34%. In HSE06, Mo in In₂O₃ got no mass, and counts as a miss. P in Ge was within 1%, Sn in In₂O₃ about 10% too light, C in GaAs 45% too heavy, and Nb in SrTiO₃ 65% too light. Two labs' masses for Al in ZnO themselves differ by a factor of 1.8. The rise of the absorption edge, or of the Fermi level over the valence edge, missed our check: for 10 donors in oxides and GaN, HSE06's was always above the measured one, by a median of 0.24 eV, or 82%, and the meta-GGAs' by 0.23 to 0.29 eV. It had the right order in 39 of the 41 pairs of one lab's samples that differ by over 0.05 eV. The gap's narrowing by carriers missed our check: for Si in β-Ga₂O₃ and Zn in GaAs, HSE06 gave only about 12% of that inferred from measurements, and the meta-GGAs about 5%. In our tests on F in ZnO and Al in Si, a cutoff of 620 eV with finer grids moved the meta-GGAs' change of gap, Fermi level and mass by at most 1%. For Al in 54 atoms of Si, a finer k-mesh moved HSE06's by 3%, 1% and under 1%. The array's shape matters. For 147 dopants in two shapes of cell, scaled to one concentration, r²SCAN's change of gap differed by a median of 0.012 eV (28% of it), and for one in ten by over 0.04 eV, or more than its own size. Between two shapes of cell, for 120 donors and acceptors in r²SCAN, the dopant's effect on the Fermi level differed by a median of 0.006 eV (2% of its depth), and for one in ten by over 0.04 eV (9%). Its effect on the mass differed by under 4% of the mass for nine in ten. ", "r²SCAN, a meta-GGA": {"k_mesh": "3×3×3, through Γ", "spin": "It was started with a moment, and lost it.", "outcome": "Each dopant gives 1 free electron to the host's conduction band, or 3.4×10²⁰ cm⁻³.", "gap_change_eV": -0.116, "conduction_edge": {"shift_eV": -0.137, "weight_kept_percent": 72, "on_the_dopant_percent": 7.7, "split_between": [{"shift_eV": -0.137, "weight_percent": 72}, {"shift_eV": 0.173, "weight_percent": 26}]}, "valence_edge": {"shift_eV": -0.021, "weight_kept_percent": 100, "on_the_dopant_percent": 0.2}, "next_valleys": [{"band": "conduction", "at": "L", "from_the_edge_when_undoped_eV": 0.41, "change_eV": 0.081}], "free_electrons": {"with_the_dopant": {"fermi_level_above_the_conduction_edge_eV": 0.712, "fermi_level_above_the_valence_edge_eV": 1.521, "absorption_edge's_rise_eV": 0.622, "optical_mass_in_electron_masses": 0.177, "unscreened_plasma_energy_eV": 1.63}, "undoped_in_a_uniform_background": {"gap_change_eV": -0.002, "fermi_level_above_the_conduction_edge_eV": 0.623, "absorption_edge's_rise_eV": 0.647, "optical_mass_in_electron_masses": 0.175, "unscreened_plasma_energy_eV": 1.65}, "undoped_with_rigid_bands": {"fermi_level_above_the_conduction_edge_eV": 0.624, "absorption_edge's_rise_eV": 0.651, "optical_mass_in_electron_masses": 0.175, "unscreened_plasma_energy_eV": 1.64, "states_at_the_fermi_level_per_eV_cm3": 2.4e+21}, "rigid_bands'_change_with_spin_orbit_coupling": {"fermi_level's_depth_eV": -0.001, "optical_mass_percent": 1}}, "band_at_the_fermi_surface": {"slope_over_the_undoped_band's": 0.99, "at_each_pair_of_k_points": [0.99, 0.98, 0.98, 1.0], "with_only_the_seven_nearest_put_down_to_the_array": 0.99, "with_the_array's_own_slowing": 0.99, "weight_kept_percent": 97, "on_the_dopant_percent": 7.0, "mostly_in_its_shell": "s", "on_the_replaced_atom_when_undoped_percent": 0.9}, "notes": ["The dopant's effect on the Fermi level's depth is uncertain. Against the uniform background it's +0.09 eV by the sampled k-points, but +0.02 eV by the two cells' own k-meshes, of a depth of 0.71 eV."]}, "TASK, a meta-GGA made for band gaps": {"k_mesh": "3×3×3, through Γ", "spin": "It was started with a moment, and lost it.", "outcome": "Each dopant gives 1 free electron to the host's conduction band, or 3.4×10²⁰ cm⁻³.", "conduction_edge": {"note": "It isn't well defined, since the dopant spreads its weight over levels that lie well apart.", "split_between": [{"shift_eV": -0.214, "weight_percent": 49}, {"shift_eV": 0.102, "weight_percent": 48}]}, "valence_edge": {"shift_eV": -0.017, "weight_kept_percent": 100, "on_the_dopant_percent": 0.2}, "next_valleys": [{"band": "conduction", "at": "L", "from_the_edge_when_undoped_eV": 0.338, "change_eV": null}], "free_electrons": {"with_the_dopant": {"fermi_level_above_the_valence_edge_eV": 2.127, "absorption_edge's_rise_eV": 0.615, "optical_mass_in_electron_masses": 0.194, "unscreened_plasma_energy_eV": 1.56}, "undoped_in_a_uniform_background": {"gap_change_eV": -0.006, "fermi_level_above_the_conduction_edge_eV": 0.538, "absorption_edge's_rise_eV": 0.563, "optical_mass_in_electron_masses": 0.187, "unscreened_plasma_energy_eV": 1.59}, "undoped_with_rigid_bands": {"fermi_level_above_the_conduction_edge_eV": 0.539, "absorption_edge's_rise_eV": 0.571, "optical_mass_in_electron_masses": 0.188, "unscreened_plasma_energy_eV": 1.59, "states_at_the_fermi_level_per_eV_cm3": 2.5e+21}}, "band_at_the_fermi_surface": {"slope_over_the_undoped_band's": 0.96, "at_each_pair_of_k_points": [0.96, 0.96, 0.96, 0.97], "with_only_the_seven_nearest_put_down_to_the_array": 0.95, "with_the_array's_own_slowing": 0.9, "weight_kept_percent": 76, "on_the_dopant_percent": 1.8, "mostly_in_its_shell": "s", "on_the_replaced_atom_when_undoped_percent": 1.0}, "notes": ["The dopant's effect on the Fermi level's depth is uncertain, as another method's note shows."]}, "LAK, a meta-GGA made for gaps and bonding": {"k_mesh": "3×3×3, through Γ", "spin": "It was started with a moment, and lost it.", "outcome": "Each dopant gives 1 free electron to the host's conduction band, or 3.4×10²⁰ cm⁻³.", "conduction_edge": {"note": "It isn't well defined, since the dopant spreads its weight over levels that lie well apart.", "split_between": [{"shift_eV": -0.206, "weight_percent": 48}, {"shift_eV": 0.081, "weight_percent": 49}]}, "valence_edge": {"shift_eV": -0.019, "weight_kept_percent": 100, "on_the_dopant_percent": 0.2}, "next_valleys": [{"band": "conduction", "at": "L", "from_the_edge_when_undoped_eV": 0.271, "change_eV": null}], "free_electrons": {"with_the_dopant": {"fermi_level_above_the_valence_edge_eV": 1.865, "absorption_edge's_rise_eV": 0.474, "optical_mass_in_electron_masses": 0.191, "unscreened_plasma_energy_eV": 1.57}, "undoped_in_a_uniform_background": {"gap_change_eV": -0.004, "fermi_level_above_the_conduction_edge_eV": 0.479, "absorption_edge's_rise_eV": 0.499, "optical_mass_in_electron_masses": 0.189, "unscreened_plasma_energy_eV": 1.58}, "undoped_with_rigid_bands": {"fermi_level_above_the_conduction_edge_eV": 0.479, "absorption_edge's_rise_eV": 0.503, "optical_mass_in_electron_masses": 0.189, "unscreened_plasma_energy_eV": 1.58, "states_at_the_fermi_level_per_eV_cm3": 2.5e+21}}, "band_at_the_fermi_surface": {"slope_over_the_undoped_band's": 0.99, "at_each_pair_of_k_points": [1.01, 1.01, 1.0, 0.96], "with_only_the_seven_nearest_put_down_to_the_array": 0.99, "with_the_array's_own_slowing": 0.96, "weight_kept_percent": 98, "on_the_dopant_percent": 6.7, "mostly_in_its_shell": "s", "on_the_replaced_atom_when_undoped_percent": 0.9}, "notes": ["The dopant's effect on the Fermi level's depth is uncertain, as another method's note shows."]}, "no_result": {"HSE06": "It wasn't run in this cell."}, "agreement": "The methods agree on the number of free carriers. Against the rigid bands', the optical mass changes by no more than 8% in r²SCAN, TASK and LAK."}, "run_times": ["PBEsol relaxation of a doped cell in VASP, 6 runs (64 atoms): 220 to 444 s each on 8 vCPUs (AMD EPYC, Intel Xeon).", "r²SCAN relaxation of a doped cell in VASP, 5 runs (64 to 128 atoms): 1,312 to 8,034 s each on 32 vCPUs (AMD EPYC).", "r²SCAN bands of the doped cell in VASP, 2 runs (128 atoms): 3,140 to 6,605 s each on 32 vCPUs (AMD EPYC).", "r²SCAN bands of the undoped cell in VASP (128 atoms): 3,334 s on 32 vCPUs (Intel Xeon).", "r²SCAN bands of the undoped cell with carriers in a uniform background in VASP (128 atoms): 3,228 s on 32 vCPUs (AMD EPYC).", "TASK bands of the doped cell in VASP (128 atoms): 6,803 s on 32 vCPUs (AMD EPYC).", "TASK bands of the undoped cell in VASP (128 atoms): 2,604 s on 32 vCPUs (AMD EPYC).", "TASK bands of the undoped cell with carriers in a uniform background in VASP (128 atoms): 4,359 s on 32 vCPUs (AMD EPYC).", "LAK bands of the doped cell in VASP (128 atoms): 11,915 s on 32 vCPUs (AMD EPYC).", "LAK bands of the undoped cell in VASP (128 atoms): 3,151 s on 32 vCPUs (AMD EPYC).", "LAK bands of the undoped cell with carriers in a uniform background in VASP (128 atoms): 3,075 s on 32 vCPUs (AMD EPYC).", "r²SCAN stress of the doped cell in VASP (128 atoms): 7,876 s on 32 vCPUs (AMD EPYC).", "r²SCAN stress of the undoped cell in VASP (128 atoms): 3,345 s on 32 vCPUs (AMD EPYC)."]}